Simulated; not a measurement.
{"property": "how strain changes a hop's barrier", "host": "rutile SnO2", "formula": "SnO2", "defect": "an interstitial Mg", "symbol": "Mg_i", "method": "Plane-wave PAW DFT, in a supercell of 120 sites with one k-point away from Γ, Gaussian smearing of 0.01 eV and no symmetry, at 0 K and without vibrations, dispersion or spin–orbit coupling. The starts are the lowest form and the highest saddle of the lowest path for long-range travel that a search with elastic bands had found in r²SCAN, without strain and with an older build. r²SCAN relaxed the atoms to 0.005 eV/Å without strain, and to 0.01 at each strain of the series. The saddle, to twice those forces, came from a minimum-mode search that tested its curvature and order once but not its ends, and was mostly followed by relaxations across that mode and our own Newton steps along it. HSE06 and PBEsol each moved the atoms again, without strain. Each method has its own lattice and elastic constants, and its cutoff's middle is 570 eV in r²SCAN, 510 eV in HSE06 and 510 eV in PBEsol. Each relaxed cell was searched for lower electronic states. A strained one starts from the unstrained structure and magnetic order, so another form may come lower under strain. Dipoles come from the stress less the perfect supercell's, averaged over the defect's own symmetry. Charged formation energies have Kumagai and Oba's correction, with r²SCAN's static permittivity and its slope in the strain. Their dipoles take the band edge's own slope, in place of the program's estimated offset. A barrier is a plain difference of energies.", "known_error": "This kind missed its check against measurements. The main methods missed five measured migration volumes, all small, by 93% of their mean size on average. Only one was in a host with a gap, germanium, where r²SCAN has the right sign but over twice the size. No saddle's anisotropy was checked. A migration volume can depend on the supercell's size, mostly in oxides and Ge. In r²SCAN a larger supercell changed 13 of 77 migration volumes by over 10% and 0.5 Å³, with a median of 19% among those. Ten of them were among the 32 in oxides, and two among the five in Ge.", "definitions": "Strain and stress are positive in tension. The conventional cell's a lies along x and its b in the plane of x and y, and tensors are listed as xx, yy, zz, yz, xz and xy. The elastic dipole is minus the formation energy's slope in the strain, with the atoms' chemical potentials fixed. The relaxation volume is that energy's slope in the pressure, where 1 Å³ is 6.24 meV/GPa. It's the crystal's change of volume at a fixed number of sites. An atom's listed neighbours are only its nearest, and may leave out bonds that are over about a tenth longer. A charged defect's values depend on where its electrons go, and have the Fermi level tied to the valence band's top unless they name the conduction band. Where a strain splits either edge, dipoles and slopes take its mean. The barrier is the saddle's energy over the lowest form's, which needn't lie beside it, and leaves out the defect's formation. The migration dipole is the saddle's less the mean over the lowest form's orientations, and a positive migration volume means that pressure raises the barrier. Under biaxial strain the crystal is a film on the named plane with a free face, and under uniaxial stress a bar along the named direction with free sides, both by linear elasticity. Slopes are for the printed orientation under each equivalent plane or direction. The series takes at each sign the one that lowers the energy most, as if the defect could turn, and does so for the form and the saddle separately, so it gives the easiest copy of this hop, which needn't be enough for long-range travel. The barrier's slopes hold only while a strain splits the lowest form's orientations by less than kT.", "notes": ["This charge needn't be the stable one at a given Fermi level.", "Without strain, one such path runs only along one line, or any equivalent one, and the search found none as low that spreads further."], "host_crystal": {"space_group": "P4_2/mnm", "a_b_c_Å": {"r²SCAN": [4.76, 4.76, 3.201], "HSE06": [4.755, 4.755, 3.188], "PBEsol": [4.769, 4.769, 3.212]}, "volume_per_atom_Å3": {"r²SCAN": 12.08, "HSE06": 12.01, "PBEsol": 12.18}, "bulk_modulus_GPa": {"r²SCAN": 203, "HSE06": 206, "PBEsol": 187}, "elastic_constants_in_r²SCAN_GPa": {"C11": 255, "C12": 174, "C13": 152, "C33": 437, "C44": 100, "C66": 205}, "band_gap_eV": {"r²SCAN": 1.78, "HSE06": 2.94, "PBEsol": 0.92}, "gap_under_pressure_meV_per_GPa": {"r²SCAN": 53.5, "HSE06": 55.0, "PBEsol": 53.6}}, "lowest_form": {"charge": 2, "net_spin_μB": 0, "structure_in_r²SCAN": {"point_group_within_0.1_Å": "2/m", "in_words": "One Mg lies between the sites, with 2 O at 1.89 Å, 4 O at 2.13 Å and 2 Sn at 2.68 Å. The host's other largest moves are Sn by 0.31 Å and Sn by 0.31 Å.", "nearest_atoms_Å": ["Mg 0.00 0.00 0.00", "O -1.04 -1.58 0.00", "O 1.04 1.58 0.00", "O -1.34 0.80 -1.45", "O 1.34 -0.80 1.45", "O 1.34 -0.80 -1.45", "O -1.34 0.80 1.45", "Sn -2.68 -0.05 0.00", "Sn 2.68 0.05 0.00"]}, "Bader_charges_and_volumes_in_r²SCAN": "Mg +1.73 e and 4.2 Å³; the perfect host's O -1.31 e and 13.2 Å³; the perfect host's Sn +2.63 e and 9.9 Å³", "elastic_dipole_eV": {"r²SCAN": [8.5, 15.1, 3.1, 0.0, 0.0, 2.1], "HSE06": [9.2, 15.4, 2.9, 0.0, 0.0, 2.1], "PBEsol": [7.9, 14.2, 3.0, 0.0, 0.0, 1.7]}, "relaxation_volume_Å3": {"r²SCAN": 8.1, "HSE06": 8.3, "PBEsol": 8.3}, "relaxation_volume_with_the_Fermi_level_at_the_conduction_band_Å3": {"r²SCAN": 25.2, "HSE06": 26.0, "PBEsol": 25.5}}, "saddle": {"charge": 2, "net_spin_μB": 0, "structure_in_r²SCAN": {"point_group_within_0.1_Å": "-4", "in_words": "One Mg lies between the sites, with 4 O at 1.90 Å.", "nearest_atoms_Å": ["Mg 0.00 0.00 0.00", "O -1.48 0.95 0.73", "O 0.95 1.48 -0.73", "O 1.48 -0.95 0.73", "O -0.95 -1.48 -0.73"]}, "Bader_charges_and_volumes_in_r²SCAN": "Mg +1.72 e and 4.4 Å³", "elastic_dipole_eV": {"r²SCAN": [14.4, 14.4, 5.7, 0.0, 0.0, 0.0], "HSE06": [14.8, 14.8, 5.4, 0.0, 0.0, 0.0], "PBEsol": [13.4, 13.4, 5.4, 0.0, 0.0, 0.0]}, "relaxation_volume_Å3": {"r²SCAN": 10.1, "HSE06": 10.3, "PBEsol": 10.4}, "relaxation_volume_with_the_Fermi_level_at_the_conduction_band_Å3": {"r²SCAN": 27.3, "HSE06": 27.9, "PBEsol": 27.5}}, "hop": {"largest_moves_between_its_ends": "Mg by (0.0, 0.0, -1.6) Å", "barrier_eV": {"r²SCAN": 0.31, "HSE06": 0.29, "PBEsol": 0.3}, "migration_dipole_eV": {"r²SCAN": [2.5, 2.5, 2.6, 0.0, 0.0, 0.0], "HSE06": [2.5, 2.5, 2.6, 0.0, 0.0, 0.0], "PBEsol": [2.4, 2.4, 2.4, 0.0, 0.0, 0.0]}, "migration_volume_Å3": {"r²SCAN": 2.0, "HSE06": 2.0, "PBEsol": 2.0}, "slopes_of_the_barrier": {"meV_per_%_of_biaxial_strain": {"(0 0 1)": {"r²SCAN": -32, "HSE06": -33, "PBEsol": -31}}, "meV_per_%_of_strain_under_uniaxial_stress": {"[1 0 0], [0 1 0]": {"r²SCAN": -7, "HSE06": -7, "PBEsol": -6}}}, "classical_rates_with_an_assumed_prefactor_of_1e13_per_s": {"at_400_°C": {"log10_of_hops_per_s": {"r²SCAN": 10.7, "HSE06": 10.8, "PBEsol": 10.8}, "factor_at_1_GPa_of_pressure": {"r²SCAN": 0.81, "HSE06": 0.81, "PBEsol": 0.8}, "range_of_the_methods_in_decades": 0.2}}}, "agreement_of_the_methods": "Each of the defect's volumes and slopes has 3 methods. Of the 6 that aren't close to zero, they agree on every sign, and their range is a median 3% of the largest size.", "series_in_r²SCAN": {"hydrostatic_pressure": {"volume_change_%": [-1.5, 0.0, 1.5], "pressure_GPa": [3.18, 0.0, -2.92], "lowest_form": {"mean_distance_from_Mg_to_its_2_nearest_O_Å": [1.89, 1.893, 1.897]}, "saddle": {"mean_distance_from_Mg_to_its_4_nearest_O_Å": [1.898, 1.903, 1.909]}, "barrier_eV": [0.352, 0.312, 0.275]}, "biaxial_strain_on_(0 0 1)": {"strain_%": [-2.0, -1.0, 0.0, 1.0, 2.0], "stress_GPa": [-6.9, -3.34, 0.0, 3.11, 6.0], "volume_change_per_unit_strain": 1.31, "lowest_form": {"mean_distance_from_Mg_to_its_2_nearest_O_Å": [1.886, 1.889, 1.893, 1.898, 1.904]}, "saddle": {"mean_distance_from_Mg_to_its_4_nearest_O_Å": [1.89, 1.896, 1.903, 1.911, 1.919]}, "barrier_eV": [0.382, 0.346, 0.312, 0.28, 0.249]}, "uniaxial_stress_along_[1 0 0]_unless_another_is_named": {"strain_%": [-1.0, 0.0, 1.0], "stress_GPa": [-1.27, 0.0, 1.29], "volume_change_per_unit_strain": 0.26, "lowest_form": {"direction": ["[1 0 0]", null, "[0 1 0]"], "mean_distance_from_Mg_to_its_2_nearest_O_Å": [1.897, 1.893, 1.899]}, "saddle": {"mean_distance_from_Mg_to_its_4_nearest_O_Å": [1.902, 1.903, 1.905]}, "barrier_eV": [0.373, 0.312, 0.36]}}, "run_times": ["r²SCAN relaxation and search for lower states of the perfect supercell, in the DFT code (120 atoms): 69 s on 8 vCPUs (AMD EPYC).", "r²SCAN relaxation and search for lower states, in the DFT code (121 atoms): 119 s on 8 vCPUs (AMD EPYC).", "r²SCAN relaxations and searches for lower states under strain of the perfect supercell, in the DFT code, 4 runs (120 atoms): 148 to 257 s each on 8 vCPUs (AMD EPYC, Intel Xeon).", "r²SCAN relaxations and searches for lower states under strain, in the DFT code (121 atoms): 2,442 s on 8 vCPUs (Intel Xeon).", "r²SCAN saddle search and search for lower states, in the DFT code (121 atoms): 1,314 s on 8 vCPUs (Intel Xeon).", "r²SCAN saddle searches and searches for lower states under strain, in the DFT code (121 atoms): 1,231 s on 8 vCPUs (AMD EPYC).", "HSE06 relaxation and search for lower states of the perfect supercell, in the DFT code (120 atoms): 27 s on one H200.", "HSE06 relaxation and search for lower states, in the DFT code (121 atoms): 3,391 s on 8 vCPUs (Intel Xeon).", "HSE06 saddle search and search for lower states, in the DFT code (121 atoms): 2,365 s on 8 vCPUs (Intel Xeon).", "PBEsol relaxation and search for lower states of the perfect supercell, in the DFT code (120 atoms): 44 s on 8 vCPUs (AMD EPYC).", "PBEsol relaxation and search for lower states, in the DFT code (121 atoms): 75 s on 8 vCPUs (Intel Xeon).", "PBEsol saddle search and search for lower states, in the DFT code (121 atoms): 201 s on 8 vCPUs (Intel Xeon)."]}